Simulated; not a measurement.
{"formula": "KCuS", "space_group": "Pnma", "property": "point defect", "of": {"defect": "K on Cu's site"}, "method": {"name": "r²SCAN+rVV10 supercell at one k-point, searched from several starting structures in PBEsol, corrected for its size, and set against HSE06's band edges", "program": "VASP 6.6.1, with our DFT code for the band edges and the permittivity, and pydefect 0.10.1 for the correction", "known_error": "This sort of defect wasn't checked systematically, but donors' levels deeper than 0.1 eV were 0.4 eV from measured ones on average, and anion vacancies' 0.6 eV, and localised holes were up to 0.8 eV too deep; formation energies were 0.5 eV off for Schottky and Frenkel pairs, nearly all in halides, and a like calculation of neutral oxygen vacancies was 0.8 eV off."}, "notes": ["Charges from +2 to −2 were calculated, in a supercell of 48 atoms whose images lie 12.1 Å apart. There, at one mean-value k-point, away from Γ, VASP relaxed 15 defect structures with PBEsol, and then, with r²SCAN+rVV10, the best at each charge that the defect held. A relaxation stops, often at its first step in the second functional, once it is predicted to gain under 4 meV more in the first or 8 meV in the second, and that gain is counted. One that runs out of steps may have up to 50 meV left. The size correction (after Kumagai and Oba) uses a static permittivity of 5.1 to 6.7 by axis.", "An electron that might trap itself beside it wasn't sought. Only the nearest neighbours are listed, so longer bonds may be left out. HSE06 often makes so wide a gap too narrow, by a few tenths of an eV or, in the widest, by over 2 eV, so levels may lie further from one edge or both than is given, and one just inside the true gap may be missed. The edges' error also passes into the formation energies of charged states, and of those with a shallow or localised carrier.", "The remaining notes are on the crystal's structure and ground state.", "A real form can lie above another if it is made at high pressure or temperature. DFT can also misrank two forms, as r²SCAN puts rutile above anatase, and hcp Co above bcc.", "r²SCAN+rVV10 puts Cu's and Ag's filled d levels too high, so such a compound's gap is typically 0.6 to 1.1 eV too narrow, and can close."], "caution": "Some of these results are doubtful; see the notes after them.", "values": {"host_band_gap_eV": 2.94, "stable_charges": [1, 0], "transition_levels": [{"charges": "+1/0", "above_valence_band_eV": 0.33, "below_conduction_band_eV": 2.61, "kind": "hole localised at the defect"}], "formation_energy_with_fermi_level_at_valence_band_top_eV": {"+1": 0.53, "0": 0.86}, "formation_energy_with_fermi_level_in_mid_gap_eV": 0.86, "growth_for_these_energies": {"favours_the_defect": "most", "chemical_potentials_from_elements_at_0_K_eV": {"K": -1.33, "Cu": 0.0}, "in_equilibrium_with": ["the phases into which the crystal would decompose, in its place", "elemental Cu", "solid K₃Cu₄S₄ from the Materials Project", "solid K₃CuS₂ (structure by analogy)"]}, "unpaired_electrons": {"+1": 1, "0": 0}}, "structure": {"cell": {"a": 10.629, "b": 5.224, "c": 6.179}, "sites": [["K", "4c", 0.1556, 0.25, 0.4791], ["Cu", "4a", 0, 0, 0], ["S", "4c", 0.4114, 0.25, 0.7278]], "relaxed_in": "r²SCAN+rVV10", "starting_structure": "a calculated one from the Materials Project"}, "ground_state": {"method": "r²SCAN+rVV10", "program": "our DFT code", "energy_above_hull_meV_per_atom": 24, "magnetic_order": "none"}, "notes_on_the_results": {"notes": ["Aligned by the mean electrostatic potential, HSE06's valence-band top lies 0.70 eV below r²SCAN+rVV10's, and its conduction-band bottom 0.34 eV above r²SCAN+rVV10's, whose gap is 1.90 eV with the supercell's settings. Unless it is said below, a deep level stays put while those edges move, so its depth changes by that edge's shift.", "At the level (+1/0) the hole is localised on and around one Cu (one with 2 S neighbours). Its energy is taken from the orbital that it empties, in the distorted cell with that orbital filled, since r²SCAN would spread it out, and moves with the valence-band top from r²SCAN to HSE06. In our tests holes that spread this far over their neighbours came out 0.2 to 0.3 eV too deep in a cell of the usual size.", "At a charge of 0, it has 4 S at 3.00 to 3.48 Å, 2 Cu at 3.05 to 3.55 Å and 3 K at 3.09 to 3.48 Å, where Cu had 2 S at 2.14 Å, 2 Cu at 2.61 Å and 1 K at 3.63 Å, and lies 1.9 Å off the site. At a charge of +1 the defect has the localised hole. 33% of its orbital is on one Cu, with 28% in all on two more Cu and 13% on one S, up to 5.0 Å away. The first Cu's 2 bonds to S, of 2.11 to 2.15 Å, shorten by between 0.01 and 0.03 Å. The angle between those two bonds closes from 179° to 171°. Farther out, one K at 4.03 Å moves most, by 0.29 Å outwards.", "These energies put the crystal 24 meV per atom above its competing phases of other formulas, which is within the functional's error, so it is taken as level with them, which narrows the chemical potentials' range or fixes them.", "The following capture's numbers are only for information, and aren't settled, since the carrier is loosely trapped, and in GaN such a one's emission came out 0.8 eV too low. At a charge of +1 the defect can capture an electron from the conduction-band bottom, which frees 2.61 eV. The atoms then move, by 3.3 amu^½ Å in mass-weighted distance, and give 0.30 eV to phonons, so the emission peaks at 2.31 eV. Of that relaxation, 0.17 eV is the correction for the cell's size, mostly for the ions' polarisation beyond it. The motion and its forces are only those within the cell. By the forces that set off that motion, the phonons' mean energy is 22 meV, and so the Huang–Rhys factor is 13. That makes the band 0.19 eV wide at half its height in the cold, and 0.30 eV at 300 K. The two states' parabolas cross 4.5 eV up, which is the classical barrier to capture without light. Any error in HSE06's gap passes into these energies.", "The supercell's shape and volume were held, and the strain around this K reaches its images, so the formation energies may be too high or too low.", "The remaining notes are on the crystal's structure and ground state.", "Another structure of this formula, one from Alexandria in space group Cmcm, lies 12 meV per atom below the crystal."]}, "run_times": {"this_property": ["Our DFT code, r²SCAN single point, 2 runs (12 atoms): 11 s (36 k-points) and 14 s (108 k-points) on 4 vCPUs (AMD EPYC).", "Our DFT code, r²SCAN single point with band energies (12 atoms, 36 k-points, bands at 67 k-points): 7 s on 16 vCPUs (AMD EPYC).", "Our DFT code, r²SCAN single point with band energies (12 atoms, 36 k-points, bands at 15 k-points): 12 s on 4 vCPUs (AMD EPYC).", "Our DFT code, HSE06 single point with band energies (12 atoms, 32 k-points, bands at 1 k-point): 89 s on 16 vCPUs (AMD EPYC).", "Our DFT code, r²SCAN single point with band energies (12 atoms, 64 k-points, bands at 4 k-points): 13 s on 4 vCPUs (AMD EPYC).", "Our DFT code, r²SCAN DFPT Γ-point phonons, permittivity and Born charges with their ground state (12 atoms, 48 k-points, further k-points of its own for the field's response): 76 s on 16 vCPUs (AMD EPYC).", "pydefect, finite-size charge corrections, 23 runs: 2 to 4 s each on 4 vCPUs, summing to 58 s.", "Its runs, timed or not, include those on the perfect crystal, and any on an element, but not those behind its hull of competing phases."]}}